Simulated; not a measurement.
{"formula": "Rb3PtH5", "space_group": "P4/mbm", "property": "band gap under pressure", "method": {"name": "r²SCAN, from cells of slightly less and more volume with the shape and atoms relaxed, at 0 K", "program": "dft", "known_error": "In our tests of r²SCAN on nine mostly stiff crystals without moments, the gap's dE/d ln V was on average 1.0 eV from the measured one and its dE/dP 7 meV per GPa, though a soft crystal's error per GPa can be many times that."}, "notes": ["The slopes leave out spin–orbit coupling, which can change them.", "The remaining notes are on the crystal's structure and ground state.", "The gap in r²SCAN is typically 20 to 30% too narrow, by our tests."], "caution": "Some of these results are doubtful; see the notes after them.", "structure": {"cell": {"a": 7.733, "c": 5.961}, "sites": [["Rb", "2a", 0, 0, 0], ["Rb", "4h", 0.184, 0.684, 0.5], ["Pt", "2d", 0, 0.5, 0], ["H", "2b", 0, 0, 0.5], ["H", "8k", 0.3921, 0.8921, 0.1928]], "relaxed_in": "r²SCAN", "starting_structure": "a calculated one from the Materials Project"}, "values": {"gap_slope_with_pressure_meV_per_GPa": -79.5, "gap_slope_with_log_volume_eV": 1.32, "least_direct_gap_slope_with_log_volume_eV": 0.94, "hydrostatic_bulk_modulus_GPa": 16.6}, "ground_state": {"method": "r²SCAN", "program": "dft", "energy_above_hull_meV_per_atom": 4, "band_gap_eV": 3.03, "band_gap_with_spin_orbit_eV": 3.01, "magnetic_order": "none"}, "notes_on_the_results": {"notes": ["With 2% less and more volume (steps of 0.02 in ln V), and the shape and atoms relaxed, the pressure changes by +0.35 and −0.32 GPa, which is a bulk modulus of 16.6 GPa. Each 1% of volume changes a by 0.39% and c by 0.22%.", "The r²SCAN gap changes by −27 meV when squeezed and by +26 meV when stretched, so dE/d ln V is 1.32 eV and dE/dP is −79.5 meV per GPa.", "The least direct gap changes by −19 meV when squeezed and by +18 meV when stretched, so its dE/d ln V is 0.94 eV and its dE/dP is −57.0 meV per GPa.", "A slope of under 1 eV in the volume is within the method's error, so even its sign is unsure."]}, "run_times": {"this_property": ["r²SCAN relaxation in a fixed cell, 5 runs (18 atoms, 175 k-points): from 6 s (1 step) to 16 s (3 steps) on 16 vCPUs (AMD EPYC), summing to 54 s.", "r²SCAN single point with band energies, 3 runs (18 atoms, bands at 24 k-points): from 12 s to 14 s (both of those: 36 k-points) on 4 vCPUs (AMD EPYC), summing to 38 s.", "Together these used 17 vCPU-minutes."]}}